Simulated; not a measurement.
{"formula": "LiRhPdSi", "space_group": "F-43m", "property": "band gap", "method": {"name": "HSE06, without phonons or spin–orbit coupling", "program": "dft", "known_error": "In our tests HSE06 closed several narrow gaps, of up to 0.3 eV, and an optical one of 0.75 eV. A zero can also be false where the real crystal has a lower symmetry."}, "structure": {"cell": {"a": 5.81}, "sites": [["Li", "4a", 0, 0, 0], ["Rh", "4c", 0.25, 0.25, 0.25], ["Pd", "4d", 0.75, 0.75, 0.75], ["Si", "4b", 0.5, 0.5, 0.5]], "relaxed_in": "r²SCAN", "starting_structure": "a calculated one from the Alexandria database"}, "values": {"band_gap_eV": 0.0}, "ground_state": {"method": "r²SCAN", "program": "dft", "energy_above_hull_meV_per_atom": 3, "band_gap_eV": 0.0, "magnetic_order": "none"}, "run_times": {"this_property": ["HSE06 single point with band energies (4 atoms, 7×7×7 k-mesh, bands at 5 k-points): 7 s on 16 vCPUs (Intel Xeon)."]}}